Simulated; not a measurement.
{"formula": "AgPdF6", "space_group": "P-1", "property": "Raman spectrum", "method": {"name": "harmonic modes at Γ, from force constants by displacements in r²SCAN", "program": "The DFT code, with our own scripts for the modes and their symmetries", "known_error": "In our tests on 11 magnets with a gap, ten of them with a U, half of 62 measured Raman lines were met within 1.2%, and nine in ten within 3.8%."}, "notes": ["Only a few kinds of bond are examined in naming a mode's motion, so it may also stretch others.", "Scattering by magnons is left out.", "The remaining notes are on the crystal's structure and ground state.", "r²SCAN can choose the wrong magnetic order, or give one to a crystal that really has none."], "caution": "Some of these results are doubtful; see the notes after them.", "structure": {"cell": {"a": 4.973, "b": 5.037, "c": 10.033, "alpha": 77.1, "beta": 77.61, "gamma": 60.98}, "sites": [["Ag", "1a", 0, 0, 0], ["Ag", "1h", 0.5, 0.5, 0.5], ["Pd", "2i", 0.2019, 0.2856, 0.2497], ["F", "2i", 0.0768, 0.6717, 0.8687], ["F", "2i", 0.138, 0.437, 0.6328], ["F", "2i", 0.1579, 0.951, 0.3626], ["F", "2i", 0.2607, 0.6265, 0.1361], ["F", "2i", 0.4654, 0.9791, 0.8658], ["F", "2i", 0.4898, 0.2318, 0.3672]], "relaxed_in": "r²SCAN", "starting_structure": "a measured one from the Crystallography Open Database"}, "values": {"lines_allowed_by_symmetry": 21, "strongest_line_cm-1": null, "strongest_line_percent_of_area": null, "strongest_line_efficiency_1e-9_per_cm_per_sr": null, "total_efficiency_1e-9_per_cm_per_sr": null, "lines": [{"frequency_cm-1": 52, "symmetry": "Ag", "kinetic_energy_and_motion": "F 53%, Pd 47%"}, {"frequency_cm-1": 76, "symmetry": "Ag", "kinetic_energy_and_motion": "F 53%, Pd 47%"}, {"frequency_cm-1": 111, "symmetry": "Ag", "kinetic_energy_and_motion": "F 88%"}, {"frequency_cm-1": 116, "symmetry": "Ag", "kinetic_energy_and_motion": "F 95%"}, {"frequency_cm-1": 126, "symmetry": "Ag", "kinetic_energy_and_motion": "F 68%, Pd 32%"}, {"frequency_cm-1": 177, "symmetry": "Ag", "kinetic_energy_and_motion": "F 99%"}, {"frequency_cm-1": 210, "symmetry": "Ag", "kinetic_energy_and_motion": "F 98%"}, {"frequency_cm-1": 222, "symmetry": "Ag", "kinetic_energy_and_motion": "F 94%"}, {"frequency_cm-1": 240, "symmetry": "Ag", "kinetic_energy_and_motion": "F 95%"}, {"frequency_cm-1": 241, "symmetry": "Ag", "kinetic_energy_and_motion": "F 96%"}, {"frequency_cm-1": 253, "symmetry": "Ag", "kinetic_energy_and_motion": "F 94%"}, {"frequency_cm-1": 266, "symmetry": "Ag", "kinetic_energy_and_motion": "F 81%, Pd 19%"}, {"frequency_cm-1": 305, "symmetry": "Ag", "kinetic_energy_and_motion": "F 92%"}, {"frequency_cm-1": 312, "symmetry": "Ag", "kinetic_energy_and_motion": "F 95%"}, {"frequency_cm-1": 325, "symmetry": "Ag", "kinetic_energy_and_motion": "F 87%"}, {"frequency_cm-1": 492, "symmetry": "Ag", "kinetic_energy_and_motion": "F 88%; stretches Pd–F"}, {"frequency_cm-1": 508, "symmetry": "Ag", "kinetic_energy_and_motion": "F 92%; stretches Pd–F"}, {"frequency_cm-1": 526, "symmetry": "Ag", "kinetic_energy_and_motion": "F 97%; stretches Pd–F"}, {"frequency_cm-1": 543, "symmetry": "Ag", "kinetic_energy_and_motion": "F 81%, Pd 19%; stretches Pd–F"}, {"frequency_cm-1": 586, "symmetry": "Ag", "kinetic_energy_and_motion": "F 79%, Pd 21%; stretches Pd–F"}, {"frequency_cm-1": 622, "symmetry": "Ag", "kinetic_energy_and_motion": "F 75%, Pd 25%; stretches Pd–F"}], "optical_modes_by_where_symmetry_allows_them": {"Raman": "21Ag", "infrared": "24Au"}}, "ground_state": {"method": "r²SCAN", "program": "dft", "energy_above_hull_meV_per_atom": 0, "magnetic_order": "ferromagnetic"}, "notes_on_the_results": {"notes": ["Those differ slightly, which adds to the error of any difference between the runs, and can by itself fail a check.", "The lines' areas aren't calculated. The DFT code gives a magnet's only in a GGA, and in PBEsol without a U this one has no gap, or almost none.", "A separate calculation of its harmonic spectrum, by frozen waves, found no imaginary mode at its own wavevectors.", "The remaining notes are on the crystal's structure and ground state.", "Without a U, the gap in r²SCAN of a compound with moments on an open d shell can be several times too narrow."]}, "run_times": {"this_property": ["r²SCAN finite-difference Γ-point phonons with their ground state (16 atoms, 192 k-points, spin-polarised): 26 min on 16 vCPUs (AMD EPYC).", "r²SCAN finite-difference Γ-point phonons with their ground state (16 atoms, 720 k-points, spin-polarised): 38 min on 16 vCPUs (AMD EPYC).", "PBEsol single point (16 atoms, 60 k-points, spin-polarised): 19 s on 4 vCPUs (Intel Xeon).", "Together these used 17 vCPU-hours."]}}